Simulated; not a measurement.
{"formula": "Li4Cu2GaGe", "space_group": "P-4m2", "property": "electric field gradients and quadrupole couplings", "method": {"name": "r²SCAN", "program": "dft", "known_error": "In our tests on 74 crystals, 83 quadrupole couplings of various elements lay typically 10% from the measured ones, and within 25% four times in five, though small ones can be far off."}, "notes": ["The gradients are for atoms at rest. Vzz is the tensor's principal value of largest size. A coupling is the size of eQVzz/h, for the isotope's tabulated quadrupole moment Q (Stone, IAEA, INDC(NDS)-0833, 2021). A site's number counts its element's sites in the structure's order."], "caution": "Some of these results are doubtful; see the notes after them.", "structure": {"cell": {"a": 4.185, "c": 5.956}, "sites": [["Li", "1a", 0, 0, 0], ["Li", "1c", 0.5, 0.5, 0.5], ["Li", "2g", 0, 0.5, 0.2537], ["Cu", "2g", 0, 0.5, 0.7453], ["Ga", "1b", 0.5, 0.5, 0], ["Ge", "1d", 0, 0, 0.5]], "relaxed_in": "r²SCAN", "starting_structure": "a calculated one from the Open Quantum Materials Database"}, "values": {"sites": {"Li1": {"Vzz_1e21_V_per_m2": 0.02}, "Li2": {"Vzz_1e21_V_per_m2": -0.02}, "Li3": {"Vzz_1e21_V_per_m2": -0.02}, "Cu": {"Vzz_1e21_V_per_m2": 1.18, "asymmetry": 0.89, "Vzz_axis": "at right angles to c", "isotope": "63Cu", "quadrupole_coupling_size_MHz": 6.3, "highest_NQR_line_MHz": 3.54}, "Ga": {"Vzz_1e21_V_per_m2": -1.34, "asymmetry": 0.0, "isotope": "69Ga", "quadrupole_coupling_size_MHz": 5.54, "highest_NQR_line_MHz": 2.77}, "Ge": {"Vzz_1e21_V_per_m2": 2.31, "asymmetry": 0.0, "isotope": "73Ge", "quadrupole_coupling_size_MHz": 11.0, "highest_NQR_line_MHz": 1.83}}}, "ground_state": {"method": "r²SCAN", "program": "dft", "energy_above_hull_meV_per_atom": 6, "magnetic_order": "none"}, "notes_on_the_results": {"notes": ["By Löwdin's projections, Cu's d orbitals hold 9.76 electrons, and dxy + dx²−y² − (dxz + dyz)/2 − dz² is 0.00, with z along the axis of Vzz. These counts move charge from anions to cations, so they compare only between sites with like neighbours, and to about 0.03 electron. A positive imbalance makes Vzz more positive, but uneven p orbitals, which aren't counted, often outweigh it.", "At Li1, Li2, Li3, Ga and Ge, a coarser mesh of k-points may change the gradient by up to a quarter, or by 0.04 × 10²¹ V/m² where it is small.", "At Li1 the asymmetry comes out as 0.00, and 7Li's coupling and highest NQR line as 0.017 and 0.008 MHz. Only Vzz is given as a value, and it shows only that the gradient is near zero, since in a metal so small a one may be mostly the k-mesh's noise.", "At Li2 the asymmetry comes out as 0.00, and 7Li's coupling and highest NQR line as 0.015 and 0.008 MHz. Only Vzz is given as a value, and it shows only that the gradient is near zero, since in a metal so small a one may be mostly the k-mesh's noise.", "At Li3 the asymmetry comes out as 0.64, and 7Li's coupling and highest NQR line as 0.017 and 0.009 MHz. Only Vzz is given as a value, and it shows only that the gradient is near zero, since in a metal so small a one may be mostly the k-mesh's noise.", "Where the asymmetry is near 1, Vzz's sign and axis say little."]}, "run_times": {"this_property": ["r²SCAN single point with electric field gradients (8 atoms, 3,872 k-points): 22 s on 16 vCPUs (Intel Xeon).", "r²SCAN single point with electric field gradients (8 atoms, 1,694 k-points): 31 s on 4 vCPUs (Intel Xeon).", "r²SCAN single point (8 atoms, 810 k-points): 22 s on 4 vCPUs (Intel Xeon).", "Together these used 9.4 vCPU-minutes."]}}